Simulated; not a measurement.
{"material": "amorphous Si oxynitride with 13% N", "nominal_atomic_percent": {"N": 8.48, "O": 56.77, "Si": 34.75}, "how_its_cells_were_made": "The learned potential PET-MAD-S 1.6 cooled 6 melts of about 97 atoms (starting temperature 4000 to 4500 K) at 88 to 99 K/ps, with its pressure corrected to DFT's, to 45% of their starting temperature, and then to 300 K in a few ps. VASP, in r²SCAN+rVV10 without spin, then relaxed each glass's atoms and volume at 0 K. Springs kept the hot anions from pairing. So fast a quench leaves more disorder than a real glass has, and the composition may really crystallise or unmix.", "cell": "Number 2 of 6. One cell's values scatter about the glass's.", "atoms_in_the_cell": {"N": 8, "O": 56, "Si": 34}, "structure": {"method": "A learned potential's quench, last relaxed in r²SCAN+rVV10 by our DFT code.", "cubic_cell_side_angstrom": 11.073, "positions_angstrom": {"N": [[8.92, 5.04, 10.67], [10.48, 5.36, 4.47], [0.33, 7.64, 3.3], [8.18, 4.1, 2.21], [6.2, 2.49, 3.83], [7.36, 6.89, 0.98], [8.93, 7.59, 4.58], [2.31, 0.62, 5.28]], "O": [[0.72, 2.44, 5.13], [8.45, 5.51, 6.31], [1.88, 1.98, 2.84], [10.26, 2.52, 10.35], [4.11, 2.2, 1.69], [4.8, 10.29, 0.92], [11.06, 0.35, 3.48], [9.23, 8.63, 1.95], [4.48, 9.97, 5.87], [8.61, 3.6, 4.5], [7.33, 0.92, 5.78], [9.29, 8.24, 10.49], [7.33, 9.68, 0.57], [2.58, 7.46, 1.93], [6.49, 5.39, 7.89], [2.68, 5.72, 10.95], [6.4, 8.65, 4.67], [1.78, 2.1, 9.42], [1.58, 9.89, 2.12], [4.24, 6.38, 8.77], [4.2, 7.33, 5.47], [6.25, 0.68, 10.37], [1.65, 3.17, 0.57], [8.75, 1.48, 3.14], [2.64, 9.25, 10.85], [9.39, 6.09, 2.36], [5.84, 7.98, 7.2], [2.17, 0.67, 0.53], [9.83, 0.58, 5.58], [1.19, 5.36, 2.22], [0.27, 4.4, 9.46], [8.59, 10.12, 3.93], [10.94, 9.67, 6.96], [2.65, 2.72, 7.14], [8.04, 9.54, 6.43], [6.78, 3.33, 6.5], [0.5, 7.18, 0.34], [9.04, 0.3, 7.92], [0.22, 9.83, 10.93], [6.38, 11.03, 7.9], [8.77, 3.81, 8.3], [4.8, 7.82, 0.26], [5.3, 5.34, 10.91], [6.43, 0.9, 1.87], [4.22, 1.3, 8.77], [3.74, 3.85, 9.34], [2.47, 8.75, 4.28], [4.8, 1.53, 5.91], [10.56, 7.04, 6.73], [4.44, 0.39, 3.61], [0.54, 1.09, 7.41], [4.71, 9.81, 9.44], [1.91, 7.97, 6.75], [0.4, 8.05, 8.95], [2.01, 6.15, 4.75], [6.56, 7.33, 9.57]], "Si": [[5.77, 6.77, 8.27], [7.8, 2.79, 3.27], [9.62, 6.37, 5.63], [2.5, 2.03, 1.37], [9.74, 7.61, 3.06], [8.36, 5.41, 1.04], [6.28, 10.91, 0.67], [9.22, 4.72, 3.47], [1.58, 1.78, 6.37], [1.75, 6.38, 1.02], [3.99, 0.3, 5.18], [6.26, 2.13, 5.55], [7.97, 8.98, 4.91], [7.67, 4.46, 7.28], [5.24, 8.53, 5.8], [5.36, 0.2, 9.1], [5.21, 1.54, 2.74], [8.26, 8.36, 0.67], [1.2, 1.26, 4.07], [6.02, 6.81, 11.01], [0.75, 3.02, 10.25], [9.52, 0.37, 4.02], [3.94, 5.31, 9.99], [10.39, 0.12, 7.02], [4.24, 9.24, 10.88], [1.74, 8.5, 2.88], [0.8, 6.01, 3.69], [7.71, 11.02, 7.03], [1.62, 10.24, 0.55], [3.15, 2.51, 8.67], [9.69, 4.0, 9.69], [0.42, 8.21, 7.36], [10.91, 8.31, 10.44], [2.61, 7.53, 5.36]]}}, "density": {"method": "The volume that VASP's r²SCAN+rVV10 gave after the learned potential's quench.", "known_error": "It was 4% from the measured density (root mean square) in 45 oxide glasses and dense films.", "g_per_cm3": 2.4}, "thermal_conductivity": {"method": "Calculated by the harmonic theory of Allen and Feldman, in r²SCAN+rVV10 without spin, by our plane-wave PAW DFT code. That relaxed the cell's atoms again at its volume, to 0.003 eV/Å, and found its force constants by perturbation theory, at 500 eV and Γ. They were interpolated to 4×4×4 wavevectors, with the long-ranged forces of the Born charges. A mode's diffusivity sums its couplings to the others by the heat flux, and we gave that sum's delta function a Gaussian's standard deviation of 1.6 meV, which is four spacings of the lower half of the modes. The modes have Bose–Einstein statistics, and the structure is frozen at every temperature. Anharmonicity, the long free paths of sound waves, any electrons' heat and a film's interfaces are left out.", "known_error": "It usually reads low, and it failed its check on films. For about 55 bulk oxide glasses at room temperature, it gave a median 0.8 of the measured value, and 0.65 to 1.1 for eight in ten. About a quarter of those were measured as diffusivities, which we multiplied by our own heat capacities. For 19 oxide and nitride films the median was 0.8 too, but that range was 0.5 to 1.6, and it predicted the changes between one laboratory's films no better than assuming none. In–Zn and In–Ga–Zn oxides read 0.45 to 0.75, and no oxide of Hf or Zr could be checked. Other temperatures are nearly unchecked, and the cold values can be much lower still, as Si₃N₄'s was at 100 K.", "at_300_k_w_per_m_k": 0.987, "along_x_y_and_z_at_300_k_w_per_m_k": [1.16, 0.81, 0.989], "by_temperature_w_per_m_k": {"100 K": 0.448, "150 K": 0.652, "200 K": 0.799, "250 K": 0.906, "300 K": 0.987, "400 K": 1.1, "500 K": 1.17, "600 K": 1.22}}, "dielectric_response": {"method": "Perturbation theory in r²SCAN+rVV10 by our DFT code, on a shifted 2×2×2 mesh, with the ions' part from the harmonic modes at Γ. One soft mode can dominate that part in a cell.", "known_error": "These weren't themselves checked against measurements. In 356 oxide cells both constants were a median 2% above those of a method in VASP, whose static constant erred by about 25% against measured oxides. That one was 1.6 to 1.8 times too high for five of nine films with much La or Zr, and only 0.4 to 0.6 of the four highest measured constants, those of Nb₂O₅, SrTa₂O₆, LaLuO₃ and a bismuth borate.", "electronic_dielectric_constant": 2.39, "static_dielectric_constant": 4.35, "mean_born_charges_e": {"N": -1.94, "O": -1.65, "Si": 3.18}}, "run_times": ["r²SCAN+rVV10 relaxation, perturbation theory with a field and Allen–Feldman sums in our DFT code (98 atoms): 429 s on 16 vCPUs (AMD EPYC)."]}